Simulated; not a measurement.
{"formula": "ErPO4", "space_group": "I4_1/amd", "property": "large polarons", "method": {"name": "r²SCAN, by Fröhlich's model and Feynman's solution of it, from the band masses, the Born charges and the vibrations at Γ", "program": "our DFT code", "known_error": "In our tests on six simple semiconductors and halides, the electrons' coupling lay within 20% of the value that follows from measurements in five (listed by Devreese, arXiv:cond-mat/0004497) and was half of it in CuCl (whose measured phonon we took from memory), and holes, edges of d or f bands and compounds of Pb, Bi or Po weren't tested; none of those tests used our PAW files with 4f in the core."}, "notes": ["With 4f held in the core, the band edges are those of the other electrons, and the real crystal may have a 4f level between them.", "Masses are in electron masses, at the polar phonons' energy from each band edge, and α is the Fröhlich coupling. The model leaves out short-range forces, which can trap a carrier whatever its α.", "Here k is in the reciprocal vectors of the cell that is given.", "The remaining notes are on the crystal's structure and ground state.", "Er is calculated as trivalent, with its 4f electrons held in the core, so their moment and levels are left out. Its PAW file is pslibrary's, regenerated with an added f projector that was set by agreement with VASP.", "The gap in r²SCAN is usually too narrow, but the 4f levels that are left out, above all Pr's and Tb's, can really lie inside a wide gap, and make the real one narrower still."], "caution": "Some of these results are doubtful; see the notes after them.", "structure": {"origin_choice": 2, "cell": {"a": 6.835, "c": 5.971}, "sites": [["Er", "4a", 0, 0.75, 0.125], ["P", "4b", 0, 0.25, 0.375], ["O", "16h", 0, 0.0741, 0.2138]], "relaxed_in": "r²SCAN", "starting_structure": "a measured one from the Crystallography Open Database"}, "values": {"electron_frohlich_coupling": null, "electron_polaron_binding_meV": null, "electron_polaron_mass_m_e": null, "hole_frohlich_coupling": 5.47, "hole_polaron_binding_meV": 406, "hole_polaron_mass_m_e": null, "mean_longitudinal_polar_phonon_meV": 67}, "ground_state": {"method": "r²SCAN", "program": "our DFT code", "energy_above_hull_meV_per_atom": 0, "magnetic_order_without_4f_moments": "none"}, "notes_on_the_results": {"notes": ["ε∞ is 3.12 and ε₀ is 8.45, and 1/ε∞ − 1/ε₀, as a mean over directions, is 0.202. The longitudinal polar modes that screen most lie between 34 and 145 meV. One mean stands for them only roughly.", "Electrons, at Γ: the conductivity mass is 0.51, and α uses ⟨√m⟩² = 0.51. Summed over the polar modes, α is 2.15, and with a mean phonon of 67 meV the length √(ħ/2mω) is 10.5 Å. The polaron is bound by 149 meV, and its mass is 0.78. None of these numbers for the electrons counts as a value, since in r²SCAN another valley at a point near k = (0.35, 0.35, 0), or a flat stretch of the band, lies within 0.05 eV of their edge, and the model leaves that out.", "Holes, at Γ: the conductivity mass is 2.9, and α uses ⟨√m⟩² = 3.4. Summed over the polar modes, α is 5.47, and with a mean phonon of 68 meV the length √(ħ/2mω) is 4.0 Å. The polaron is bound by 406 meV, and its mass is 42. With the band's anisotropy, the coupling is taken to add to the polaron's mass as α = 7.00 would in a round band. By direction and band, the masses run from about 1.9 to 12 or more, so one mass stands for them only roughly. The polaron's mass counts as no value, since at so strong a coupling it rises steeply with any error in α, and the carrier may trap itself.", "The remaining notes are on the crystal's structure and ground state.", "Learned potentials relaxed some other structures of this formula and put them higher, and DFT didn't calculate them, so one may still be lower."]}, "run_times": {"this_property": ["Our DFT code, r²SCAN DFPT Γ-point phonons, permittivity and Born charges with their ground state (12 atoms, 4×4×4 k-mesh): 47 s on 16 vCPUs (AMD EPYC).", "Our DFT code, r²SCAN single point with band energies, 4 runs (12 atoms, 4×4×4 k-mesh): from 8 s (bands at 7 k-points) to 13 s (bands at 49 k-points) on 4 vCPUs (Intel Xeon), summing to 38 s.", "Together these used 15 vCPU-minutes."]}}